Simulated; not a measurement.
{"formula": "PbTiO3", "space_group": "P4mm", "property": "a dopant's or impurity's charge states, levels and formation energy", "of": {"defect": "Mg on Pb's site"}, "series": ["Guests on Pb's site in PbTiO3 (P4mm)", "Mg on Pb's site in different crystals"], "results": {"r²SCAN": {"method": {"name": "r²SCAN supercell at one k-point, searched from several starting structures in PBEsol, corrected for its size, and set against HSE06's band edges, with the energies of the states that are stable or nearly so from a larger supercell of 115 atoms", "program": "VASP 6.6.1 for the supercells and the alignment of the band edges, and our DFT code for the host's permittivities, gap in HSE06 and competing phases, with our own scripts for the search, the relaxations and the size correction", "known_error": "As it's run here, against 16 measured levels of s and p elements on a site (12 in Si or Ge), this method was 0.09 eV off on average, or 7% of the gap (34% at worst), where guessing mid-gap is 31% off. That passed our mark. It gave no value for 2 more. The tests of the method as it's run here weren't blind: the calculation, and our rules for which values count, were refined after results on those cases had been seen, though nothing was fitted to them. Formation energies were checked only for 8 interstitial 3d metals in Si, and were 0.43 eV (16%) from measured ones on average, and mostly too low.", "formation_energies": "They are VASP's, all raised by 0.02 eV, which is our DFT code's difference from it on single points at a charge of 0, each with its own elements. That is because VASP's PAW files here are lighter."}, "values": {"host_band_gap_in_HSE06_eV": 3.06, "stable_charges": [0], "transition_levels": [], "formation_energy_with_fermi_level_at_valence_band_top_eV": {"0": 1.2}, "formation_energy_with_fermi_level_in_mid_gap_eV": 1.2, "growth_for_these_energies": {"favours_the_defect": "most", "chemical_potentials_from_elements_at_0_K_eV": {"Mg": -5.08, "Pb": -1.59}, "in_equilibrium_with": ["solid MgTiO₃ from the Materials Project"]}}, "bader_charges": {"method": "Bader's partition of r²SCAN's density in our DFT code, on VASP's structures and spins, in units of e. They are usually much smaller than formal charges.", "by_the_cell's_charge": {"0": {"guest": 1.77, "atom_that_it_replaces": 1.43, "nearest_neighbours": [{"element": "O", "count": 4, "mean_charge": -1.36, "in_the_perfect_crystal": -1.27}]}}}, "second_code": {"method": "Our DFT code repeated the stable states in r²SCAN as single points on VASP's structures and spins, with its own PAW files and its own energies of the elements. It then searched each for a lower electronic state, with the spin free and the atoms held. The structures, the band edges, any change in a larger supercell and any hydrogen-like estimate are taken from the first calculation, so those aren't checked.", "formation_energy_from_the_elements_in_mid_gap": {"VASP_eV": -2.3, "dft_eV": -2.29, "difference_as_percent": 0.8}, "search_by_charge": {"0": "It found no state more than 0.05 eV lower."}}}, "HSE06": {"method": {"name": "HSE06 supercell at one k-point, with the atoms relaxed from where r²SCAN left them after a search in PBEsol, and corrected for its size, with r²SCAN's changes of energy in a larger supercell of 115 atoms", "program": "Our DFT code, after the semilocal runs in VASP 6.6.1, with our own scripts for the search, the relaxations and the size correction", "known_error": "As it's run here, against 18 measured levels of s and p elements on a site (13 in Si or Ge), this method was 0.08 eV off on average, or 9% of the gap (36% at worst), and mostly too high, where guessing mid-gap is 32% off. That passed our mark. The tests of the method as it's run here weren't blind: the calculation, and our rules for which values count, were refined after results on those cases had been seen, though nothing was fitted to them."}, "values": {"host_band_gap_eV": 3.12, "stable_charges": [0], "transition_levels": []}}, "DD-RSH-CAM": {"method": {"name": "DD-RSH-CAM supercell at one k-point, with the atoms relaxed from where r²SCAN left them after a search in PBEsol, and corrected for its size, with r²SCAN's changes of energy in a larger supercell of 115 atoms", "program": "Our DFT code, after the semilocal runs in VASP 6.6.1, with our own scripts for the search, the relaxations and the size correction", "known_error": "As it's run here, against 16 measured levels of s and p elements on a site (13 in Si or Ge), this method was 0.10 eV off on average, or 10% of the gap (42% at worst), and mostly too high, where guessing mid-gap is 31% off. That passed our mark. It gave no value for 2 more. The tests of the method as it's run here weren't blind: the calculation, and our rules for which values count, were refined after results on those cases had been seen, though nothing was fitted to them."}, "values": {"host_band_gap_eV": 3.86, "stable_charges": [0], "transition_levels": []}}}, "agreement": "The functionals r²SCAN, HSE06 and DD-RSH-CAM agree that this defect stays neutral, with no donor or acceptor level. These results aren't independent: the hybrids start from r²SCAN's structures and spins, or from each other's, and try no other charge, and r²SCAN takes HSE06's band edges.", "formation_energy_from_the_elements_in_mid_gap": {"about": "The guest comes from its element at 0 K, and any atom that it replaces returns to its own, so no compound limits their chemical potentials. The Fermi level is in the middle of HSE06's gap, and each method has its own lowest charge there. The elements have r²SCAN's structures and magnetic orders in each method, but for weak moments and moves worth under 0.05 eV, and any change that r²SCAN found in a larger supercell is added in each. Unless it's noted otherwise, the r²SCAN and rev-vdW-DF2 values are VASP's, shifted by our DFT code's difference from it on single points in r²SCAN. The HSE06 value comes from the same code and supercells as its levels, with no dispersion forces. The rev-vdW-DF2 value comes from single points in VASP on r²SCAN's structures and spins, at each charge within 0.5 eV of the lowest in r²SCAN. HSE06's and rev-vdW-DF2's formation energies haven't been checked against measurements.", "r²SCAN": {"program": "VASP, shifted towards our DFT code", "charge": 0, "energy_eV": -2.29}, "HSE06": {"program": "our DFT code", "charge": 0, "energy_eV": -2.53, "by_charge_with_fermi_level_at_valence_band_top_eV": {"0": -2.53}}, "rev-vdW-DF2": {"program": "VASP, shifted towards our DFT code", "charge": 0, "energy_eV": -2.15}, "agreement": {"on_the_sign": "they agree", "spread_eV": 0.38, "spread_as_percent_of_the_mean_size": 16}}, "explaining_quantities": {"about": "These are for the first supercell, and the charges that came out stable, except those whose energy is only an estimate. Each functional relaxes from the last one's structure, and stops once it's predicted to gain under 8 meV more (16 in r²SCAN, after its first step), so distances may be a few hundredths of an Å off its own minimum, or still the last one's. One k-point can split bonds that should be equal, by as much as 6% for a soft centre in a narrow gap, and so a splitting of that size doesn't show a real distortion. A guest's move off its site may be false too. Orbitals are Kohn–Sham ones at the supercell's one k-point, which misses the band edges, and count from that functional's own valence-band top with no correction for the cell's charge, so they aren't transition levels. The nearest atoms needn't all be bonded.", "host_band_edges_on_r²SCAN's_structure_with_the_mean_potentials_aligned": {"r²SCAN": {"valence_band_top_eV": 0.0, "conduction_band_bottom_eV": 2.14}, "HSE06": {"valence_band_top_eV": -0.37, "conduction_band_bottom_eV": 2.69}}, "host_static_permittivity_in_r²SCAN_principal_values": [16.8, 52.2, 52.2], "r²SCAN": {"moments_and_shares": "within VASP's atomic spheres", "nearest_atoms_of_the_replaced_atom_Å": {"O": [2.49, 2.48, 2.49, 2.49, 2.8, 2.8, 2.81, 2.81]}, "by_charge": {"0": {"nearest_atoms_Å": {"O": [2.02, 2.02, 2.02, 2.02], "Ti": [3.0, 3.01, 3.01, 3.01]}, "guest_off_its_site_Å": 0.8, "largest_move_of_a_host_atom_Å": 0.07, "the_cell's_moment_μB": 0, "highest_filled_orbital": {"eV": -0.55, "percent_on_the_guest": 0}, "lowest_empty_orbital": {"eV": 2.12, "percent_on_the_guest": 0}}}}, "HSE06": {"moments_and_shares": "Hirshfeld's and Voronoi's, in our DFT code", "nearest_atoms_of_the_replaced_atom_Å": {"O": [2.46, 2.46, 2.46, 2.46, 2.82, 2.82, 2.82, 2.82]}, "by_charge": {"0": {"nearest_atoms_Å": {"O": [2.01, 2.01, 2.01, 2.01], "Ti": [2.99, 2.99, 2.99, 2.99]}, "guest_off_its_site_Å": 0.81, "largest_move_of_a_host_atom_Å": 0.07, "the_cell's_moment_μB": 0, "highest_filled_orbital": {"eV": -0.58, "percent_on_the_guest": 0}, "lowest_empty_orbital": {"eV": 3.13, "percent_on_the_guest": 0}}}}, "DD-RSH-CAM": {"moments_and_shares": "Hirshfeld's and Voronoi's, in our DFT code", "nearest_atoms_of_the_replaced_atom_Å": {"O": [2.45, 2.45, 2.45, 2.45, 2.83, 2.83, 2.83, 2.83]}, "by_charge": {"0": {"nearest_atoms_Å": {"O": [1.99, 2.0, 2.0, 2.0], "Ti": [2.98, 2.98, 2.98, 2.98]}, "guest_off_its_site_Å": 0.82, "largest_move_of_a_host_atom_Å": 0.07, "the_cell's_moment_μB": 0, "highest_filled_orbital": {"eV": -0.57, "percent_on_the_guest": 0}, "lowest_empty_orbital": {"eV": 3.87, "percent_on_the_guest": 0}}}}}, "structure": {"host": {"relaxed_in": "r²SCAN", "relaxed_by": "our DFT code", "cell": {"a": 3.842, "c": 4.483}, "sites": [["Pb", "1a", 0, 0, 0], ["Ti", "1b", 0.5, 0.5, 0.4515], ["O", "1b", 0.5, 0.5, 0.8398], ["O", "2c", 0.5, 0, 0.3487]], "starting_structure": "a measured one from the Crystallography Open Database"}, "defect_in_r²SCAN": {"supercell_vectors_Å": [[7.685, -3.842, 4.483], [3.842, 7.685, -4.483], [-3.842, 7.685, 4.483]], "the_16_nearest_atoms_from_the_guest_by_charge_Å": {"0": [["O", -1.87, 0.01, 0.76], ["O", 1.88, 0.0, 0.75], ["O", 0.0, 1.88, 0.75], ["O", 0.01, -1.87, 0.77], ["Ti", -1.93, -1.93, 1.24], ["Ti", 1.94, 1.95, 1.22], ["Ti", 1.95, -1.93, 1.24], ["Ti", -1.93, 1.95, 1.24], ["O", -1.86, -1.87, -1.48], ["O", 1.9, -1.88, -1.47], ["O", -1.87, 1.91, -1.48], ["O", 1.9, 1.9, -1.47], ["Pb", 0.01, 0.02, 3.71], ["Pb", -3.77, 0.0, -0.82], ["Pb", -0.01, -3.79, -0.8], ["Pb", 3.8, -0.01, -0.82]]}}}, "notes": {"on all the methods": ["Charges from +2 to −2 were calculated, in a supercell of 60 atoms whose images lie 9.7 Å apart. There, at one mean-value k-point, away from Γ, VASP relaxed 22 defect structures with PBEsol, and then, with r²SCAN, the best at each charge that the defect held. A relaxation stops, often at its first step in the second functional, once it is predicted to gain under 4 meV more in the first or 8 meV in the second (16 after its first step), and that gain is counted. One that runs out of steps may have up to 50 meV left. The size correction (after Kumagai and Oba) uses a static permittivity of 17 to 52 by axis. Of the structures in PBEsol, 4 began from random distortions, at a charge of 0. Where PBEsol left other forms near the best there, the lowest few were relaxed in r²SCAN too. Last, one in PBEsol began from the best structure of a nearby charge. That stage found no clearly lower state that is counted.", "An electron that might trap itself beside it wasn't sought.", "Only the nearest neighbours are listed, so longer bonds may be left out.", "Every value leaves out spin–orbit coupling, which in r²SCAN narrows the host's gap by 0.02 eV (1%).", "The host was relaxed with its symmetry kept. On a coarser k-mesh that both codes took, VASP's gap with the supercell's PAW files differs from our DFT code's in HSE06 by −0.065 eV (−2.1%), and in DD-RSH-CAM by −0.062 eV (−1.7%). The conduction-band bottom is set by our DFT code's gap, so depths below it from VASP's cells would change by as much against VASP's own.", "DD-RSH-CAM's share of exact exchange comes from the electronic permittivity in r²SCAN, and wasn't made self-consistent. Fitted to the screening in the random-phase approximation on r²SCAN's bands, its inverse range is 1.40 Å⁻¹.", "The search can still miss a lower structure. In 91 settled defects of a random sample, twelve further random starting structures at each charge that they held lowered the least energy at some Fermi level by over 0.1 eV in 11, in r²SCAN's first supercell. The median of those falls was 0.4 eV (17% of the gap), and the largest 1.9 eV. Counting unstable charges too, 27 of 424 states fell by over 0.1 eV. This record's values include no such further random structures.", "To scale any error here, 0.1 eV is 3.3% of this crystal's gap in HSE06. The tests and other runs of ours that the methods' notes cite mostly used earlier builds of the programs."], "on r²SCAN": ["Aligned by the mean electrostatic potential, HSE06's valence-band top lies 0.37 eV below r²SCAN's, and its conduction-band bottom 0.55 eV above r²SCAN's, whose gap is 2.14 eV with the supercell's settings. Unless it is said below, a deep level stays put while those edges move, so its depth changes by that edge's shift.", "With r²SCAN, VASP also relaxed the states that are stable or nearly so in a larger supercell, of 115 atoms whose images lie 12.2 Å apart, and corrected them likewise. That changed their energies by −0.04 eV at 0. The results include those changes, while the structures are the first cell's. Any other charge takes the change of the nearest one that was repeated. Counting from the valence-band top, the first cell alone gave no level in the gap.", "The defect is neutral at every Fermi level, with no level in the gap.", "At a charge of 0, it has 4 O at 2.02 Å, where Pb had 8 O at 2.48 to 2.81 Å (of which 4 O are now 3.02 to 3.06 Å away), and lies 0.8 Å off the site.", "With the Fermi level at the valence-band top, the formation energy is 2.35 eV at a charge of +2. By these runs that charge is never stable, and in a larger cell the defect may not keep it.", "O₂ is taken as no richer than at 1000 K and 1 bar, and all else is at 0 K.", "In such a compound of Pb and Ti, HSE06's gap may be too wide as well as too narrow, and the levels' depths err with it. The edges' error also passes into the formation energies of charged states, and of those with a shallow or localised carrier.", "The chemical potentials rest on energies at 0 K in r²SCAN, by our DFT code, of the elements, the host and any competing phases, each relaxed within its symmetry and searched for lower magnetic states in small cells. Those phases were picked from lists of known and predicted crystals by earlier calculations and learned potentials' estimates, so one may have been missed. Unmeasured cells that seem to be only the host with a little of the guest weren't counted.", "The formation energy depends only on the difference between the two chemical potentials, and other pairs may give the same."], "on HSE06": ["Our DFT code then relaxed the perfect cell and two of the defect's structures in HSE06, on the same lattice. The perfect cell's atoms moved by up to 0.04 Å, which gained 0.22 eV, and the defect's structures were given the same moves beforehand. The valence-band top and the gap of 3.12 eV are HSE06's by our DFT code for the crystal's own cell, whose atoms were relaxed likewise, but on a k-mesh and with its symmetry kept. That widened the gap by 0.06 eV.", "At each structure's end our DFT code searched for a lower electronic state, with the net spin free. The atoms were held in that search, so it can miss a state that is lower only once they have moved. For the states that count it found none more than 0.03 eV lower.", "With r²SCAN, VASP also relaxed the states that are stable or nearly so in a larger supercell, of 115 atoms whose images lie 12.2 Å apart, and corrected them likewise. That changed their energies by −0.04 eV at 0. HSE06 wasn't run in that cell, and its energies at those charges are given the same changes. Any other charge takes the change of the nearest one that was repeated.", "The defect is neutral at every Fermi level, with no level found in the gap. No positive state was found to be stable in the gap (though the crossing (+2/0) lies only 0.44 eV inside the valence band). No negative state was found to be stable in the gap.", "Counting from the valence-band top, the study from r²SCAN's energies, in HSE06's gap of 3.06 eV on r²SCAN's structure, has no level in the gap.", "At a charge of 0, it has 4 O at 2.01 Å, where Pb had 8 O at 2.45 to 2.83 Å (of which 4 O are now 3.07 to 3.10 Å away), and lies 0.8 Å off the site.", "The defect's own relaxation in HSE06 gained 0.06 eV at +2 and 0.00 eV at 0.", "In such a compound of Pb and Ti, HSE06's gap may be too wide as well as too narrow, and the levels' depths err with it."], "on DD-RSH-CAM": ["Our DFT code then relaxed the perfect cell and two of the defect's structures in DD-RSH-CAM, on the same lattice. The perfect cell's atoms moved by up to 0.05 Å, which gained 0.43 eV, and the defect's structures were given the same moves beforehand. The valence-band top and the gap of 3.86 eV are DD-RSH-CAM's by our DFT code for the crystal's own cell, whose atoms were relaxed likewise, but on a k-mesh and with its symmetry kept. That widened the gap by 0.10 eV. DD-RSH-CAM's share of exact exchange falls from 100% at short range to 17% at long range, which is the inverse of the crystal's electronic permittivity, and is half way between at 0.3 Å. Where a band edge is made of d levels whose shell isn't full, DD-RSH-CAM's gap can be far too wide: by 1 to 3 eV in the monoxides from MnO to NiO (Liu et al., 2020, J. Phys.: Condens. Matter 32, 015502). In our tests it is 0.7 eV too wide in TiO₂, whose shell is empty, and in LiCoO₂, whose cobalt has no moment, it is 6.5 eV where HSE06 gives 4.2.", "At each structure's end our DFT code searched for a lower electronic state, with the net spin free. The atoms were held in that search, so it can miss a state that is lower only once they have moved. For the states that count it found none more than 0.03 eV lower.", "With r²SCAN, VASP also relaxed the states that are stable or nearly so in a larger supercell, of 115 atoms whose images lie 12.2 Å apart, and corrected them likewise. That changed their energies by −0.04 eV at 0. DD-RSH-CAM wasn't run in that cell, and its energies at those charges are given the same changes. Any other charge takes the change of the nearest one that was repeated.", "The defect is neutral at every Fermi level, with no level found in the gap. No positive state was found to be stable in the gap (though the crossing (+2/0) lies only 0.18 eV inside the valence band). No negative state was found to be stable in the gap.", "Counting from the valence-band top, the study from r²SCAN's energies, in HSE06's gap of 3.1 eV, has no level in the gap.", "At a charge of 0, it has 4 O at 2.00 Å, where Pb had 8 O at 2.44 to 2.84 Å (of which 4 O are now 3.10 to 3.13 Å away), and lies 0.8 Å off the site.", "At a charge of +2 it can rearrange, but the best such structure that was found misses being stable by 0.35 eV where it comes nearest: it has 5 O at 1.98 to 2.21 Å, where Pb had 8 O at 2.44 to 2.84 Å (of which 3 O are now 2.85 to 3.54 Å away), and lies 0.6 Å off the site, and one O atom has moved 1.3 Å off its site, and two O have formed a bond of 1.44 Å.", "The defect's own relaxation in DD-RSH-CAM gained 0.11 eV at +2 and 0.01 eV at 0."]}, "run_times": ["HSE06 single point, with a search for lower states, in our DFT code (60 atoms): 646 s on 8 vCPUs (Intel Xeon).", "HSE06 relaxation, with a search for lower states, in our DFT code, 3 runs (60 atoms): 222 to 490 s each on 8 vCPUs (AMD EPYC, Intel Xeon).", "HSE06 band edges of the host in our DFT code (5 atoms): 8 s on 16 vCPUs (AMD EPYC).", "HSE06 relaxation of the host's own cell in our DFT code (5 atoms): 46 s on 8 vCPUs (Intel Xeon).", "HSE06 band edges of the host in our DFT code (5 atoms): 23 s on 8 vCPUs (Intel Xeon).", "DD-RSH-CAM single point, with a search for lower states, in our DFT code (60 atoms): 418 s on 8 vCPUs (AMD EPYC).", "DD-RSH-CAM relaxation, with a search for lower states, in our DFT code, 3 runs (60 atoms): 459 to 1,017 s each on 8 vCPUs (AMD EPYC, Intel Xeon).", "DD-RSH-CAM band edges of the host in our DFT code (5 atoms): 13 s on 16 vCPUs (AMD EPYC).", "DD-RSH-CAM relaxation of the host's own cell in our DFT code (5 atoms): 74 s on 8 vCPUs (Intel Xeon).", "DD-RSH-CAM band edges of the host in our DFT code (5 atoms): 29 s on 8 vCPUs (AMD EPYC).", "HSE06 single point of a reference in our DFT code, 2 runs (1 to 2 atoms): 18 to 24 s each on 8 vCPUs (AMD EPYC).", "r²SCAN single point, with a search for lower states, in our DFT code, 2 runs (60 atoms): 53 to 56 s each on 8 vCPUs (AMD EPYC, Intel Xeon).", "r²SCAN single point of a reference in our DFT code, 2 runs (1 to 2 atoms): 4 s each on 8 vCPUs (AMD EPYC)."]}